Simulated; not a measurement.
{"formula": "CoPaON", "space_group": "P4/mmm", "property": "magnetic ground state among collinear orders", "method": {"name": "r²SCAN", "program": "dft", "known_error": "On metals of V to Ni other than oxides and halides in our tests, it told rightly whether a magnet has a net moment or is an antiferromagnet in 82 of 96, made strong magnets' net moments 14% too large on average, and gave moments to 13 of 22 that have no magnetic order. Its competing phases and elements may have used any of our builds. Put on one zero, their energies agreed within 0.13 meV per atom in nine of ten, but about one magnetic run in fifty ended in another state."}, "notes": ["The moments are spins alone, and a site's is that within a sphere whose radius is about 0.4 of its atom's shortest bond.", "The values with spin–orbit coupling rest on a further run, with no atom moved and the spins started along c. All the others leave it out.", "Few compounds of Pa have been made, so a missing competing phase is likelier than usual.", "Plain r²SCAN's moments in the antiferromagnetic metals that we tested were about right where the measured ones are large, but 1 to 2 μB too high where those are about 2 μB or less. Plain r²SCAN also gives moments, small or large, to many metals that have no magnetic order.", "DFT can miss strong correlation in the 5f bands of protactinium, so the real states at the Fermi level may be quite different."], "caution": "Some of these results are doubtful; see the notes after them.", "structure": {"cell": {"a": 3.401, "c": 4.416}, "sites": [["Co", "1a", 0, 0, 0], ["Pa", "1d", 0.5, 0.5, 0.5], ["O", "1c", 0.5, 0.5, 0], ["N", "1b", 0, 0, 0.5]], "relaxed_in": "r²SCAN", "starting_structure": "a calculated one from the Open Quantum Materials Database"}, "values": {"magnetic_order": "antiferromagnetic", "kind_of_order_is_decided_in_this_method": true, "net_moment_μB_per_formula_unit": 0.0, "site_moments_μB": {"Co": [1.86, -1.86]}, "with_spin_orbit": {"sizes_of_spin_moments_μB": {"Co": 1.85}, "net_spin_moment_μB_per_formula_unit": 0.17}, "without_it_on_the_same_k_points": {"sizes_of_spin_moments_μB": {"Co": 1.86}, "net_spin_moment_μB_per_formula_unit": 0.23}, "list_of_orders": [{"order": "the ground state's order (spins opposed in half of the Co–Co pairs at 3.41 Å, none at 4.41 Å and all at 4.82 Å)", "energy_meV_per_magnetic_atom": -35}, {"order": "spins opposed in half of the Co–Co pairs at 3.41 Å, half at 4.41 Å and all at 4.82 Å", "energy_meV_per_magnetic_atom": -34}, {"order": "spins opposed in half of the Co–Co pairs at 3.41 Å, all at 4.41 Å and all at 4.82 Å", "energy_meV_per_magnetic_atom": -30}, {"order": "spins opposed in none of the Co–Co pairs at 3.41 Å, all at 4.41 Å and none at 4.82 Å", "energy_meV_per_magnetic_atom": -10.8}, {"order": "parallel spins", "energy_meV_per_magnetic_atom": 0}]}, "ground_state": {"method": "r²SCAN", "program": "dft", "energy_above_hull_meV_per_atom": 692}, "notes_on_the_results": {"notes": ["By their coarse meshes of k-points, the list's energies can be several meV off.", "Spins are opposed in half of the Co–Co pairs at 3.40 Å and in none at 4.42 Å. The spins form alternating (100) layers, 3.4 Å apart. The pairs that O or N bridges at over 140° are Co–N–Co at 4.42 Å (180°), all parallel; and Co–O–Co at 4.81 Å (180°), all opposed.", "This is the lowest state found from 12 collinear starts. The list's distances and energies, per Co, are from rougher runs with fewer k-points, on the structure relaxed from parallel spins. With the two compared states relaxed and with the full k-points, this state lies 35 meV per Co below parallel spins. The list leaves out further states, from +0.3 up."]}}